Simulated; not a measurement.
{"formula": "Y6CoSb2", "space_group": "P-62m", "property": "plasma frequency and Fermi velocity", "method": {"name": "r²SCAN+rVV10", "program": "The DFT code and BoltzTraP2 26.3.1", "known_error": "In our tests on 28 metals, its plasma frequencies missed the measured ones by 13% in the median and were mostly too high, most of all in the magnets Fe and FeSn, at 1.7 and 2.6 times the measured."}, "notes": ["BoltzTraP2 interpolated the bands from 90 irreducible k-points. The sums over the Fermi surface are at 300 K, without spin–orbit coupling. The plasma frequency is Drude's, unscreened. All electrons are taken to have one mean free path λ, which isn't calculated. Correlations that make electrons heavier are left out.", "These are the figures of the magnetic order that is given, and can change much with that order.", "The remaining notes are on the crystal's structure and ground state.", "r²SCAN puts the magnetic metals Cr, Fe and Co too low in energy beside many of their compounds, so one that has been made can seem unstable, most of all where that element is among its competing phases.", "r²SCAN+rVV10 can give a metal moments that are too large, or that the real one lacks, and can choose the wrong order."], "structure": {"cell": {"a": 8.227, "c": 4.12}, "sites": [["Y", "3f", 0.4017, 0, 0], ["Y", "3g", 0.7612, 0, 0.5], ["Co", "1a", 0, 0, 0], ["Sb", "2d", "1/3", "2/3", 0.5]], "relaxed_in": "r²SCAN+rVV10", "starting_structure": "a calculated one from the Open Quantum Materials Database"}, "values": {"plasma_frequency_eV": 1.89, "rms_fermi_velocity_1e5_m_per_s": 2.59, "resistivity_times_mean_free_path_1e-16_ohm_m2": 40.0, "lowest_plasma_frequency_eV": 1.29, "highest_plasma_frequency_eV": 2.72, "resistivity_times_mean_free_path_along_best_axis_1e-16_ohm_m2": 21.2, "resistivity_times_mean_free_path_along_worst_axis_1e-16_ohm_m2": 72.2, "spin_polarisation_of_current_percent": 40}, "ground_state": {"method": "r²SCAN+rVV10", "program": "dft", "energy_above_hull_meV_per_atom": 19, "magnetic_order": "ferromagnetic"}, "notes_on_the_results": {"notes": ["The plasma frequency is 1.29 eV in the ab plane and 2.72 along c, with a root mean square of 1.89.", "The resistivity times λ is 72.2 × 10⁻¹⁶ Ω m² in the ab plane and 21.2 along c, with a harmonic mean of 40.0.", "The mean plasma frequency is 1.58 eV for the majority spin and 1.04 eV for the minority spin, which add in squares. In these sums the two spins have 0.38 and 0.17 states per eV and atom, with root-mean-square velocities of 2.59 and 2.58 × 10⁵ m/s. With one relaxation time, the current's spin polarisation is 40%, in favour of the majority spin."]}, "run_times": {"this_property": ["r²SCAN+rVV10 single point with band energies, 3 runs (9 atoms, 432 k-points, spin-polarised): from 31 s (bands at 42 k-points) to 47 s (bands at 320 k-points) on 16 vCPUs (AMD EPYC), summing to 1.8 min.", "BoltzTraP2, band interpolation and Boltzmann transport, 2 runs (9 atoms, 13 bands): 4 s (42 irreducible k-points) and 4 s (90 irreducible k-points) on 4 vCPUs (AMD EPYC).", "Together these used 30 vCPU-minutes."]}}